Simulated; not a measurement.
{"formula": "BaCaCuGe3", "space_group": "Fmmm", "property": "Bader charges", "method": {"name": "r²SCAN, with Bader's analysis of the density", "program": "our DFT code", "known_error": "In our tests on over 100 crystals, our DFT code's and VASP's mean charges of an element differed by 0.01 e in the median, and by about 0.3 e at most, in perchlorates, where our DFT code's match a calculation with all the electrons."}, "notes": ["A Bader charge is not an oxidation state: in a salt it's usually smaller, and in an alloy it also counts how the atoms share the space.", "Our own script averages the atoms' charges, and gives any maximum of the density on a bond between two like atoms of a non-metal or metalloid to those atoms.", "Electrons between the atoms, as in an electride, count as an atom's unless the density has a maximum there."], "structure": {"cell": {"a": 8.496, "b": 9.44, "c": 14.525}, "sites": [["Ba", "8h", 0, 0.2454, 0], ["Ca", "8f", 0.25, 0.25, 0.25], ["Cu", "8i", 0, 0, 0.333], ["Ge", "8i", 0, 0, 0.1739], ["Ge", "16n", 0.2452, 0, 0.4116]], "relaxed_in": "r²SCAN", "starting_structure": "a calculated one from the Open Quantum Materials Database"}, "values": {"mean_charges_e": {"Ba": 1.22, "Ca": 1.44, "Cu": -0.36, "Ge": -0.77}, "mean_basin_volumes_Å3": {"Ba": 26.4, "Ca": 15.8, "Cu": 20.6, "Ge": 27.6}}, "ground_state": {"method": "r²SCAN", "program": "our DFT code", "energy_above_hull_meV_per_atom": 16, "magnetic_order": "none"}, "run_times": {"this_property": ["Our DFT code, r²SCAN single point with Bader charges (12 atoms, 360 k-points): 18 s on 16 vCPUs (AMD EPYC)."]}}